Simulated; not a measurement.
{"formula": "NiPS3", "space_group": "C2/m", "property": "dielectric response", "method": {"name": "r²SCAN+rVV10 finite displacements for the vibrations and the Born charges, by forces and Berry phases, and PBEsol+U (U = 6.2 eV on Ni) perturbation theory for the electronic permittivity, at 0 K, in its magnetic order", "program": "dft", "known_error": "In our tests on magnetic insulators, nearly all with a U, PBEsol's electronic permittivity on its own structures was typically 17% above the measured one (17 crystals, whose mean errors ran from 5 to 40%), and in CrN, where it stood in as it does here, both permittivities were about 35% above those of one measured film, but no tested crystal was made of layers or chains."}, "notes": ["The indices and the reflectance, at normal incidence, hold well below the gap and above the vibrations, and the polarisability is by Clausius and Mossotti's relation. A single permittivity is a mean over directions, and the single index and the reflectance follow from the mean electronic permittivity. The principal indices are listed lowest first, and the birefringence is their spread.", "Tensors have x along a and y in the plane of a and b, and a Born tensor is that of the atom at its site's listed position, with a row for each direction of the field. An element's sites are numbered in the structure's order.", "The listed frequencies are harmonic, at Γ and transverse, with each degenerate set given once. Stability away from Γ wasn't calculated.", "The remaining notes are on the crystal's structure and ground state.", "Without a U, the gap in r²SCAN+rVV10 of a compound with moments on an open d shell can be several times too narrow.", "r²SCAN+rVV10 can choose the wrong magnetic order, or give one to a crystal that really has none."], "caution": "Some of these results are doubtful; see the notes after them.", "values": {"static_permittivity": 9.57, "electronic_permittivity": 7.97, "ionic_permittivity": 1.6, "refractive_index": 2.82, "principal_refractive_indices": [2.215, 3.072, 3.091], "birefringence": 0.876, "reflectance_below_the_gap": 0.227, "electronic_polarisability_Å3_per_formula_unit": 15.4, "static_permittivity_tensor": [[11.8, 0, -0.04], [0, 11.8, 0], [-0.04, 0, 5.15]], "electronic_permittivity_tensor": [[9.56, 0, -0.05], [0, 9.44, 0], [-0.05, 0, 4.91]], "born_charges_e": [{"site": "Ni", "mean": 1.24, "tensor": [[1.49, 0, -0.02], [0, 1.54, 0], [0, 0, 0.68]]}, {"site": "P", "mean": 2.16, "tensor": [[2.92, 0, -0.02], [0, 2.93, 0], [-0.07, 0, 0.61]]}, {"site": "S1", "mean": -1.16, "tensor": [[-1.81, 0, -0.2], [0, -1.17, 0], [-0.03, 0, -0.51]]}, {"site": "S2", "mean": -1.11, "tensor": [[-1.3, 0.33, 0.12], [0.31, -1.65, -0.21], [0.05, -0.07, -0.39]]}], "infrared_active_frequencies_cm-1": [160, 184, 187, 194, 194, 234, 263, 266, 273, 436, 569, 573], "permittivity_that_each_adds": [0.0, 0.37, 0.31, 0.03, 0.03, 0.0, 0.18, 0.18, 0.07, 0.01, 0.22, 0.21], "other_optical_frequencies_cm-1": [117, 132, 133, 175, 180, 223, 236, 237, 255, 280, 282, 383, 555, 557, 574], "highest_polar_longitudinal_frequency_cm-1": 592}, "measured": ["Measured: highest zone-centre phonon 588 cm⁻¹ (monoclinic layered, Raman spectroscopy).", "Measured: highest zone-centre phonon 589.6 cm⁻¹ (monoclinic layered, single crystal, 4 K, Raman scattering)."], "structure": {"cell": {"a": 5.806, "b": 10.053, "c": 6.628, "beta": 106.88}, "sites": [["Ni", "4g", 0, 0.1666, 0], ["P", "4i", 0.4424, 0, 0.8295], ["S", "4i", 0.2384, 0, 0.241], ["S", "8j", 0.2516, 0.3287, 0.2403]], "relaxed_in": "r²SCAN+rVV10", "starting_structure": "a calculated one from the Materials Project"}, "ground_state": {"method": "r²SCAN+rVV10", "program": "dft", "energy_above_hull_meV_per_atom": 0, "magnetic_order": "antiferromagnetic"}, "notes_on_the_results": {"notes": ["Perturbation theory here doesn't take r²SCAN with spin, so the electronic permittivity is PBEsol+U's, on the same structure. HSE06 gave no electronic permittivity. The response to a field didn't converge with the k-points of our usual mesh, and no finer one was run. So PBEsol stood in for HSE06, with a U of 6.2 eV on Ni. In our tests PBEsol+U's value was 8 to 34% above HSE06's in seven magnets, and 81% in one with a narrow gap, so it doesn't compare well with another crystal's in HSE06.", "Light that passes straight through the layers has indices of 3.072 and 3.091, which differ by 0.019.", "For a field straight across the layers the static permittivity is 5.15. Of the 1.60 that the ions add to the mean permittivity, 0.37 comes from the vibration at 184 cm⁻¹ (kinetic energy 48% S and 47% Ni), 0.31 from that at 187 cm⁻¹ (48% S and 46% Ni) and 0.22 from that at 569 cm⁻¹ (59% P and 41% S). The polar vibrations' mean frequency, weighted by what each adds and taken over inverse squares, is 236 cm⁻¹.", "The lowest optical vibration's kinetic energy is 76% Ni and 24% S, and the highest one's 84% P and 16% S.", "The structure's symmetry forbids piezoelectricity.", "For comparison, the crystal was relaxed again and calculated wholly in PBEsol, with a U of 6.2 eV on Ni, without dispersion forces. Its volume there is 3.0% larger. That gives a mean electronic permittivity of 7.62 and a static one of 9.54, with the lowest vibration at 106 cm⁻¹. That relaxation, and any run in PBEsol with phonons or Berry phases, count in this record's times, but not in its values.", "A separate calculation in HSE06, on the structure that is given, and free to go on to a finer k-mesh, gave a mean electronic permittivity of 6.41."]}, "run_times": {"this_property": ["r²SCAN+rVV10 finite-difference Γ-point phonons with their ground state (20 atoms, 48 k-points, spin-polarised): 27 min on 16 vCPUs (AMD EPYC).", "r²SCAN+rVV10 single point with Berry-phase polarisation, 18 runs (20 atoms, 75 k-points, spin-polarised): 79 s to 3.8 min each on 16 vCPUs (AMD EPYC), summing to 47 min.", "HSE06 single point (20 atoms, 12 k-points, spin-polarised): 22 s on 16 vCPUs (AMD EPYC).", "HSE06 DFPT permittivity and Born charges with their ground state (20 atoms, 12 k-points, spin-polarised): 30 min on 32 vCPUs (AMD EPYC).", "PBEsol+U single point (20 atoms, 24 k-points, spin-polarised): 15 s on 4 vCPUs (AMD EPYC).", "PBEsol+U single point (20 atoms, 96 k-points, spin-polarised): 16 s on 16 vCPUs (AMD EPYC).", "PBEsol+U single point with band energies, 7 runs (20 atoms, 96 k-points, spin-polarised): from 11 s (bands at 15 k-points) to 27 s (bands at 78 k-points) on 16 vCPUs (AMD EPYC), summing to 2.3 min.", "PBEsol+U DFPT permittivity and Born charges with their ground state (20 atoms, 12 k-points, spin-polarised): 1.7 min on 16 vCPUs (AMD EPYC).", "PBEsol+U DFPT permittivity and Born charges with their ground state (20 atoms, 48 k-points, 480-point k-mesh for the field's response in a reduced basis, spin-polarised): 5.3 min on 32 vCPUs (AMD EPYC).", "PBEsol+U relaxation, 2 runs (20 atoms, spin-polarised): 16 s (96 k-points, 2 steps) and 22 s (24 k-points, 9 steps) on 16 vCPUs (AMD EPYC).", "PBEsol+U DFPT Γ-point phonons, permittivity and Born charges with their ground state (20 atoms, 40 k-points, 192-point k-mesh for the field's response in a reduced basis, spin-polarised): 29 min on 16 vCPUs (AMD EPYC).", "Together these used 48 vCPU-hours."]}}